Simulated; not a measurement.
{"formula": "Pt3AuO6", "space_group": "Cmmm", "property": "Mössbauer parameters", "of": {"nucleus": "197Au"}, "method": {"name": "r²SCAN", "program": "dft", "known_error": "Those of linear gold(I) were 11 to 38% too small, and those of square-planar gold(III) up to 1.9 mm/s off, most of all where the measured one is near zero. These runs use the DFT code's usual PAW data, as the ground state did."}, "notes": ["The hyperfine field rests on the calculated magnetic order, leaves out its orbital and dipolar parts, which can be as large, and isn't given as a value. It has hardly been tested at this nucleus, and may be several times off.", "Spin–orbit coupling is left out, which can move the gradients at and beside Pt and Au. In our tests it moved some heavy elements' by next to nothing, and Bi's in Bi₂Se₃ by over half.", "The gradients are those of the magnetic state, whose order, uneven filling of the orbitals or slight distortion can give a site a gradient or an asymmetry that the structure's symmetry forbids.", "Where the asymmetry is near 1, the signs and Vzz's axis say little.", "The line was fitted to shifts from −1.47 to +2.45 mm/s, so one outside that range may be further off.", "The remaining notes are on the crystal's structure and ground state.", "Without a U, r²SCAN can turn an insulating oxide or halide with moments into a metal.", "r²SCAN can give a metal moments that are too large, or that the real one lacks, and can choose the wrong order."], "structure": {"cell": {"a": 7.306, "b": 10.348, "c": 3.124}, "sites": [["Pt", "2a", 0, 0, 0], ["Pt", "4f", 0.25, 0.25, 0.5], ["Au", "2b", 0.5, 0, 0], ["O", "4j", 0, 0.3384, 0.5], ["O", "8p", 0.1988, 0.1314, 0]], "relaxed_in": "r²SCAN", "starting_structure": "a calculated one from the Alexandria database"}, "values": {"sites": {"Au": {"isomer_shift_mm_per_s": null, "quadrupole_splitting_mm_per_s": 2.38, "Vzz_1e21_V_per_m2": 19.5, "asymmetry": 0.98, "contact_hyperfine_field_T": null}}}, "ground_state": {"method": "r²SCAN", "program": "dft", "energy_above_hull_meV_per_atom": 102, "magnetic_order": "ferromagnetic"}, "notes_on_the_results": {"notes": ["The parameters are for atoms at rest. Velocities are for the γ ray of 77.3 keV. The splitting has the sign of eQVzz, for the ground level's tabulated quadrupole moment Q of +547 mb (Stone, IAEA, INDC(NDS)-0833, 2021).", "At Au the isomer shift comes out as −4.68 mm/s.", "At Au the asymmetry is so near 1 that the quadrupole splitting and Vzz have no sign.", "At Au the calculation gives a contact hyperfine field of −93.3 T, counted as positive along the crystal's net spin moment.", "By Löwdin's projections in the DFT code, Au's d orbitals hold 9.43 electrons, and dxy + dx²−y² − (dxz + dyz)/2 − dz² is +0.19, with z along the axis of Vzz. These counts move charge from anions to cations, so they compare only between sites with like neighbours, and to about 0.03 electron. A positive imbalance makes Vzz more positive, but uneven p orbitals, which aren't counted, often outweigh it.", "The isomer shift is against a source in Pt, from the density at the nucleus by a straight line that is fitted to the measured shifts of 12 sites. It misses those by nearly a fifth of their range, so the shift isn't given as a value."]}, "run_times": {"this_property": ["r²SCAN single point with electric field gradients (10 atoms, 3,146 k-points, spin-polarised): 2.6 min on 16 vCPUs (Intel Xeon).", "r²SCAN single point with electric field gradients on a coarser k-mesh as a check (10 atoms, 1,440 k-points, spin-polarised): 4.2 min on 4 vCPUs (Intel Xeon).", "r²SCAN single point (10 atoms, 768 k-points, spin-polarised): 63 s on 16 vCPUs (Intel Xeon).", "Together these used 75 vCPU-minutes."]}}